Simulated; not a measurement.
{"formula": "TlGaTe2", "space_group": "I4/mcm", "property": "sound speeds, the Debye temperature, and rough estimates of the thermal conductivity", "method": {"name": "Christoffel's equation for sound, starting from the crystal as relaxed in LDA", "program": "dft", "run_in": "LDA", "by_quantity": ["Debye temperature, longitudinal speed of sound, transverse speed of sound: LDA, from the elastic constants"], "in_general": "The elastic constants, from strained cells in the ground state's own method, give the speeds and the Debye temperature. Cahill's model gives the conductivity of a glass, and Slack's formula a rough one for the crystal, with no scattering calculated and the anharmonicity guessed from Poisson's ratio. In our test on 51 measured crystals, with r²SCAN's elastic constants, Slack's was typically off by a factor of 2.6, either way. The ground state's own program gives the stresses. Our own scripts fit the elastic constants to them, and apply the published formulas."}, "values": {"longitudinal_sound_speed_of_a_polycrystal_in_km/s": 2.74, "shear_sound_speed_of_a_polycrystal_in_km/s": 1.55, "Debye_mean_of_the_sound_speeds_in_km/s": 1.71, "highest_sound_speed_in_any_direction_in_km/s": 3.17, "lowest_sound_speed_in_any_direction_in_km/s": 1.3, "acoustic_impedance_of_a_polycrystal_in_MRayl": 21.3, "Debye_temperature_from_the_elastic_constants_in_K": 167, "least_lattice_thermal_conductivity_at_300_K_by_Cahill's_model_in_W/(m_K)": 0.34, "lattice_thermal_conductivity_at_300_K_by_Slack's_formula_in_W/(m_K)": 2.0}, "structure": {"cell": {"a": 8.237, "c": 6.685}, "sites": [["Tl", "4a", 0, 0, 0.25], ["Ga", "4b", 0, 0.5, 0.25], ["Te", "8h", 0.1745, 0.6745, 0]], "relaxed_in": "LDA", "starting_structure": "a measured one from the Crystallography Open Database"}, "notes_on_the_results": {"notes": ["Sound, from the elastic constants by the DFT code's LDA: in a polycrystal 2.74 km/s lengthwise and 1.55 in shear, from a bulk modulus of 33.6 GPa, a shear modulus of 18.6 GPa and a density of 7.75 g/cm³. Its acoustic impedance is 21.3 MRayl.", "The three waves' speeds in km/s are 2.52, 1.65 and 1.44 along a; 3.17, 1.65 and 1.65 along c. Over all directions they range from 1.30 to 3.17.", "Debye temperature: 167 K, from a mean speed of 1.71 km/s, which is over the single crystal's directions and weights the slowest waves most.", "Cahill's model gives 0.34 W/(m K) at 300 K for the conductivity that its lattice would have as a glass, which is roughly the least that it could have.", "Slack's formula gives 2 W/(m K) at 300 K, for 8 atoms in the primitive cell and a Grüneisen parameter of 1.58, which is only guessed from Poisson's ratio, 0.27. No scattering of phonons was calculated."]}, "run_times": {"this_calculation": ["LDA relaxation in a fixed cell for the elastic constants, 4 runs (8 atoms, 10×10×10 k-mesh): from 28 s (5 steps) to 43 s (6 steps) on 16 vCPUs (AMD EPYC), summing to 2.2 min."]}}